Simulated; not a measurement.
{"formula": "C17H13NOS2", "space_group": "P-1", "property": "electric field gradients and quadrupole couplings", "method": {"name": "r²SCAN+rVV10", "program": "dft", "known_error": "In our tests on 74 crystals, 83 quadrupole couplings of various elements lay typically 10% from the measured ones, and within 25% four times in five, though small ones can be far off."}, "notes": ["The gradients are for atoms at rest. Vzz is the tensor's principal value of largest size. A coupling is the size of eQVzz/h, for the isotope's tabulated quadrupole moment Q (Stone, IAEA, INDC(NDS)-0833, 2021). A site's number counts its element's sites in the structure's order.", "Our tests had no ²H, and no ¹⁴N in a molecule. Where water or a CH₃, NH₃ or NH₄ group turns, a measured coupling is an average, and can be far smaller."], "caution": "Some of these results are doubtful; see the notes after them.", "values": {"sites": {"C1": {"Vzz_1e21_V_per_m2": 2.45, "asymmetry": 0.62}, "C2": {"Vzz_1e21_V_per_m2": 2.85, "asymmetry": 0.21}, "C3": {"Vzz_1e21_V_per_m2": 2.86, "asymmetry": 0.88}, "C4": {"Vzz_1e21_V_per_m2": 3.82, "asymmetry": 0.37}, "C5": {"Vzz_1e21_V_per_m2": 2.74, "asymmetry": 0.24}, "C6": {"Vzz_1e21_V_per_m2": 3.06, "asymmetry": 0.08}, "C7": {"Vzz_1e21_V_per_m2": 2.85, "asymmetry": 0.13}, "C8": {"Vzz_1e21_V_per_m2": 2.21, "asymmetry": 0.86}, "C9": {"Vzz_1e21_V_per_m2": -1.92, "asymmetry": 0.63}, "C10": {"Vzz_1e21_V_per_m2": 3.52, "asymmetry": 0.16}, "C11": {"Vzz_1e21_V_per_m2": 2.98, "asymmetry": 0.14}, "C12": {"Vzz_1e21_V_per_m2": 3.03, "asymmetry": 0.14}, "C13": {"Vzz_1e21_V_per_m2": 3.39, "asymmetry": 0.07}, "C14": {"Vzz_1e21_V_per_m2": 3.27, "asymmetry": 0.17}, "C15": {"Vzz_1e21_V_per_m2": 2.51, "asymmetry": 0.41}, "C16": {"Vzz_1e21_V_per_m2": 3.09, "asymmetry": 0.13}, "C17": {"Vzz_1e21_V_per_m2": 3.12, "asymmetry": 0.09}, "H1": {"Vzz_1e21_V_per_m2": 2.65, "asymmetry": 0.07, "isotope": "2H", "quadrupole_coupling_size_MHz": 0.183, "highest_NQR_line_MHz": 0.141}, "H2": {"Vzz_1e21_V_per_m2": 2.89, "asymmetry": 0.07, "isotope": "2H", "quadrupole_coupling_size_MHz": 0.2, "highest_NQR_line_MHz": 0.153}, "H3": {"Vzz_1e21_V_per_m2": 2.66, "asymmetry": 0.06, "isotope": "2H", "quadrupole_coupling_size_MHz": 0.184, "highest_NQR_line_MHz": 0.141}, "H4": {"Vzz_1e21_V_per_m2": 2.87, "asymmetry": 0.06, "isotope": "2H", "quadrupole_coupling_size_MHz": 0.198, "highest_NQR_line_MHz": 0.151}, "H5": {"Vzz_1e21_V_per_m2": 2.88, "asymmetry": 0.06, "isotope": "2H", "quadrupole_coupling_size_MHz": 0.199, "highest_NQR_line_MHz": 0.152}, "H6": {"Vzz_1e21_V_per_m2": 2.7, "asymmetry": 0.09, "isotope": "2H", "quadrupole_coupling_size_MHz": 0.187, "highest_NQR_line_MHz": 0.144}, "H7": {"Vzz_1e21_V_per_m2": 2.77, "asymmetry": 0.07, "isotope": "2H", "quadrupole_coupling_size_MHz": 0.191, "highest_NQR_line_MHz": 0.147}, "H8": {"Vzz_1e21_V_per_m2": 2.87, "asymmetry": 0.07, "isotope": "2H", "quadrupole_coupling_size_MHz": 0.198, "highest_NQR_line_MHz": 0.152}, "H9": {"Vzz_1e21_V_per_m2": 2.85, "asymmetry": 0.06, "isotope": "2H", "quadrupole_coupling_size_MHz": 0.197, "highest_NQR_line_MHz": 0.15}, "H10": {"Vzz_1e21_V_per_m2": 2.84, "asymmetry": 0.07, "isotope": "2H", "quadrupole_coupling_size_MHz": 0.196, "highest_NQR_line_MHz": 0.15}, "H11": {"Vzz_1e21_V_per_m2": 2.85, "asymmetry": 0.09, "isotope": "2H", "quadrupole_coupling_size_MHz": 0.197, "highest_NQR_line_MHz": 0.152}, "H12": {"Vzz_1e21_V_per_m2": 2.85, "asymmetry": 0.06, "isotope": "2H", "quadrupole_coupling_size_MHz": 0.197, "highest_NQR_line_MHz": 0.15}, "H13": {"Vzz_1e21_V_per_m2": 2.92, "asymmetry": 0.06, "isotope": "2H", "quadrupole_coupling_size_MHz": 0.202, "highest_NQR_line_MHz": 0.154}, "O": {"Vzz_1e21_V_per_m2": -14.5, "asymmetry": 0.12, "isotope": "17O", "quadrupole_coupling_size_MHz": 8.95, "highest_NQR_line_MHz": 2.68}, "N": {"Vzz_1e21_V_per_m2": -6.14, "asymmetry": 0.16, "Vzz_axis": "at 89° to its shortest bond (to C)", "isotope": "14N", "quadrupole_coupling_size_MHz": 3.03, "highest_NQR_line_MHz": 2.4}, "S1": {"Vzz_1e21_V_per_m2": -20.5, "asymmetry": 0.75, "isotope": "33S", "quadrupole_coupling_size_MHz": 34.4, "highest_NQR_line_MHz": 18.8}, "S2": {"Vzz_1e21_V_per_m2": 18.6, "asymmetry": 0.92, "isotope": "33S", "quadrupole_coupling_size_MHz": 31.2, "highest_NQR_line_MHz": 17.7}}}, "structure": {"cell": {"a": 6.054, "b": 10.504, "c": 11.524, "alpha": 83.89, "beta": 77.44, "gamma": 74.29}, "sites": [["C", "2i", -0.0061, 0.3665, 0.1467], ["C", "2i", 0.0664, 0.7426, 0.0137], ["C", "2i", 0.0698, 0.2447, 0.4107], ["C", "2i", 0.0952, 0.5792, 0.7315], ["C", "2i", 0.1411, 0.696, 0.8995], ["C", "2i", 0.1451, 0.2725, 0.9177], ["C", "2i", 0.2049, 0.3826, 0.0772], ["C", "2i", 0.2091, 0.4366, 0.3766], ["C", "2i", 0.2348, 0.217, 0.4927], ["C", "2i", 0.2589, 0.1075, 0.567], ["C", "2i", 0.2802, 0.3355, 0.9633], ["C", "2i", 0.2895, 0.913, 0.2478], ["C", "2i", 0.3449, 0.0068, 0.1596], ["C", "2i", 0.3524, 0.971, 0.7439], ["C", "2i", 0.4023, 0.0688, 0.6562], ["C", "2i", 0.4136, 0.8755, 0.3391], ["C", "2i", 0.4763, 0.9352, 0.8353], ["H", "2i", 0.123, 0.4718, 0.7364], ["H", "2i", 0.1728, 0.7907, 0.0495], ["H", "2i", 0.1496, 0.0426, 0.5602], ["H", "2i", 0.1469, 0.8694, 0.2464], ["H", "2i", 0.2037, 0.2363, 0.8288], ["H", "2i", 0.2593, 0.6039, 0.6904], ["H", "2i", 0.2149, 0.9247, 0.739], ["H", "2i", 0.306, 0.7071, 0.8452], ["H", "2i", 0.2478, 0.0369, 0.0882], ["H", "2i", 0.308, 0.4342, 0.1116], ["H", "2i", 0.3601, 0.8059, 0.4086], ["H", "2i", 0.4431, 0.3498, 0.9089], ["H", "2i", 0.4358, 0.8613, 0.9036], ["O", "2i", 0.0522, 0.8246, 0.6042], ["N", "2i", 0.0662, 0.3683, 0.3501], ["S", "2i", 0.242, 0.5829, 0.3205], ["S", "2i", 0.3661, 0.3477, 0.482]], "relaxed_in": "r²SCAN+rVV10", "starting_structure": "a measured one from the Crystallography Open Database"}, "ground_state": {"method": "r²SCAN+rVV10", "program": "dft", "energy_above_hull_meV_per_atom": 191, "magnetic_order": "none"}, "notes_on_the_results": {"notes": ["By Löwdin's projections, N's p orbital along the axis of Vzz holds 1.49 electrons, and the two across it 1.19 each on average. These counts move charge from anions to cations, so they compare only between sites with like neighbours, and to about 0.03 electron. In our tests such counts followed large changes of a gradient, but not always those of about 10%.", "Where the asymmetry is near 1, Vzz's sign and axis say little.", "The remaining notes are on the crystal's structure and ground state.", "Its volume ends 7% smaller than in the measured structure from which it began. The calculation leaves out thermal and zero-point expansion.", "In our tests on crystals of molecules, so narrow a gap in r²SCAN+rVV10 was typically 25 to 40% narrower than HSE06's, which may itself be too narrow."]}, "run_times": {"this_property": ["r²SCAN+rVV10 single point with electric field gradients (68 atoms, 72 k-points): 42 s on 16 vCPUs (Intel Xeon).", "r²SCAN+rVV10 single point (68 atoms, 72 k-points): 74 s on 16 vCPUs (Intel Xeon).", "Together these used 31 vCPU-minutes."]}}